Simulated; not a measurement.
{"formula": "Ti2NiPtGe2", "space_group": "Pm", "property": "electric field gradients and quadrupole couplings", "method": {"name": "r²SCAN", "program": "our DFT code", "known_error": "In our tests on 74 crystals, 83 quadrupole couplings of various elements lay typically 10% from the measured ones, and within 25% four times in five, though small ones can be far off."}, "notes": ["The gradients are for atoms at rest. Vzz is the tensor's principal value of largest size. A coupling is the size of eQVzz/h, for the isotope's tabulated quadrupole moment Q (Stone, IAEA, INDC(NDS)-0833, 2021). A site's number counts its element's sites in the structure's order.", "Spin–orbit coupling is left out, which can move the gradients at and beside Pt. In our tests it moved some heavy elements' by next to nothing, and Bi's in Bi₂Se₃ by over half.", "The gradient at Ni1, Ni2, Ni3 and Ni4 is less sure than the known error says. In our repeats of gradients over 0.3 × 10²¹ V/m² that passed our other checks, our DFT code's and VASP's sizes differed by over a quarter at 17 of 48 sites of Ni and 12 of 44 of Ir, against 4% of all others.", "The remaining notes are on the crystal's structure and ground state.", "In an intermetallic compound, boride, carbide or silicide of a transition metal, the gap in r²SCAN can be too wide as well as too narrow."], "caution": "Some of these results are doubtful; see the notes after them.", "structure": {"cell": {"a": 7.11, "b": 4.085, "c": 13.583, "beta": 99.67}, "sites": [["Ti", "1a", 0, 0, 0], ["Ti", "1a", 0.239, 0, 0.7487], ["Ti", "1a", 0.4857, 0, 0.4847], ["Ti", "1a", 0.7517, 0, 0.2477], ["Ti", "1b", 0.2315, 0.5, 0.2454], ["Ti", "1b", 0.4762, 0.5, 0.992], ["Ti", "1b", 0.737, 0.5, 0.7437], ["Ti", "1b", 0.9869, 0.5, 0.4853], ["Ni", "1a", 0.0544, 0, 0.184], ["Ni", "1a", 0.2985, 0, 0.9328], ["Ni", "1a", 0.8025, 0, 0.4277], ["Ni", "1b", 0.2992, 0.5, 0.4263], ["Pt", "1a", 0.5477, 0, 0.6777], ["Pt", "1b", 0.0501, 0.5, 0.679], ["Pt", "1b", 0.5521, 0.5, 0.1826], ["Pt", "1b", 0.8016, 0.5, 0.9341], ["Ge", "1a", 0.1158, 0, 0.3679], ["Ge", "1a", 0.3542, 0, 0.1175], ["Ge", "1a", 0.6021, 0, 0.8713], ["Ge", "1a", 0.8596, 0, 0.6073], ["Ge", "1b", 0.1219, 0.5, 0.8725], ["Ge", "1b", 0.3578, 0.5, 0.6065], ["Ge", "1b", 0.616, 0.5, 0.3731], ["Ge", "1b", 0.8767, 0.5, 0.1249]], "relaxed_in": "r²SCAN", "starting_structure": "a calculated one from the Open Quantum Materials Database"}, "values": {"sites": {"Ti1": {"Vzz_1e21_V_per_m2": 0.9, "asymmetry": 0.22, "Vzz_axis": "at 34° to its shortest bond (to Ni)", "isotope": "49Ti", "quadrupole_coupling_size_MHz": 5.35, "highest_NQR_line_MHz": 1.14}, "Ti2": {"Vzz_1e21_V_per_m2": 0.82, "asymmetry": 0.17, "Vzz_axis": "towards a neighbouring Ni", "isotope": "49Ti", "quadrupole_coupling_size_MHz": 4.93, "highest_NQR_line_MHz": 1.05}, "Ti3": {"Vzz_1e21_V_per_m2": -0.96, "asymmetry": 0.32, "Vzz_axis": "along c (towards a neighbouring Pt)", "isotope": "49Ti", "quadrupole_coupling_size_MHz": 5.74, "highest_NQR_line_MHz": 1.22}, "Ti4": {"Vzz_1e21_V_per_m2": -0.69, "asymmetry": 0.76, "Vzz_axis": "along b", "isotope": "49Ti", "quadrupole_coupling_size_MHz": 4.1, "highest_NQR_line_MHz": 0.825}, "Ti5": {"Vzz_1e21_V_per_m2": -0.88, "asymmetry": 0.03, "Vzz_axis": "towards a neighbouring Pt", "isotope": "49Ti", "quadrupole_coupling_size_MHz": 5.26, "highest_NQR_line_MHz": 1.13}, "Ti6": {"Vzz_1e21_V_per_m2": 0.7, "asymmetry": 0.86, "Vzz_axis": "along b", "isotope": "49Ti", "quadrupole_coupling_size_MHz": 4.19, "highest_NQR_line_MHz": 0.827}, "Ti7": {"Vzz_1e21_V_per_m2": 0.17, "asymmetry": 0.05, "Vzz_axis": "at 43° to its shortest bond (to Pt)", "isotope": "49Ti", "quadrupole_coupling_size_MHz": 1.01, "highest_NQR_line_MHz": 0.217}, "Ti8": {"Vzz_1e21_V_per_m2": -0.88, "asymmetry": 0.04, "Vzz_axis": "towards a neighbouring Pt", "isotope": "49Ti", "quadrupole_coupling_size_MHz": 5.23, "highest_NQR_line_MHz": 1.12}, "Ni1": {"Vzz_1e21_V_per_m2": -0.2, "asymmetry": 0.34, "isotope": "61Ni", "quadrupole_coupling_size_MHz": 0.798, "highest_NQR_line_MHz": 0.407}, "Ni2": {"Vzz_1e21_V_per_m2": -0.26, "asymmetry": 0.45, "isotope": "61Ni", "quadrupole_coupling_size_MHz": 1.04, "highest_NQR_line_MHz": 0.536}, "Ni3": {"Vzz_1e21_V_per_m2": -0.95, "asymmetry": 0.2, "isotope": "61Ni", "quadrupole_coupling_size_MHz": 3.74, "highest_NQR_line_MHz": 1.88}, "Ni4": {"Vzz_1e21_V_per_m2": -0.8, "asymmetry": 0.06, "isotope": "61Ni", "quadrupole_coupling_size_MHz": 3.14, "highest_NQR_line_MHz": 1.57}, "Pt1": {"Vzz_1e21_V_per_m2": null}, "Pt2": {"Vzz_1e21_V_per_m2": null}, "Pt3": {"Vzz_1e21_V_per_m2": null}, "Pt4": {"Vzz_1e21_V_per_m2": null}, "Ge1": {"Vzz_1e21_V_per_m2": -0.5, "asymmetry": 0.84, "isotope": "73Ge", "quadrupole_coupling_size_MHz": 2.35, "highest_NQR_line_MHz": 0.368}, "Ge2": {"Vzz_1e21_V_per_m2": 0.98, "asymmetry": 0.84, "isotope": "73Ge", "quadrupole_coupling_size_MHz": 4.66, "highest_NQR_line_MHz": 0.731}, "Ge3": {"Vzz_1e21_V_per_m2": 1.73, "asymmetry": 0.73, "isotope": "73Ge", "quadrupole_coupling_size_MHz": 8.21, "highest_NQR_line_MHz": 1.31}, "Ge4": {"Vzz_1e21_V_per_m2": -2.11, "asymmetry": 0.34, "isotope": "73Ge", "quadrupole_coupling_size_MHz": 9.99, "highest_NQR_line_MHz": 1.65}, "Ge5": {"Vzz_1e21_V_per_m2": 1.7, "asymmetry": 0.49, "isotope": "73Ge", "quadrupole_coupling_size_MHz": 8.05, "highest_NQR_line_MHz": 1.32}, "Ge6": {"Vzz_1e21_V_per_m2": -1.53, "asymmetry": 0.11, "isotope": "73Ge", "quadrupole_coupling_size_MHz": 7.23, "highest_NQR_line_MHz": 1.2}, "Ge7": {"Vzz_1e21_V_per_m2": 1.05, "asymmetry": 0.38, "isotope": "73Ge", "quadrupole_coupling_size_MHz": 4.96, "highest_NQR_line_MHz": 0.817}, "Ge8": {"Vzz_1e21_V_per_m2": -1.18, "asymmetry": 0.32, "isotope": "73Ge", "quadrupole_coupling_size_MHz": 5.58, "highest_NQR_line_MHz": 0.922}}}, "ground_state": {"method": "r²SCAN", "program": "our DFT code", "energy_above_hull_meV_per_atom": 23, "magnetic_order": "none"}, "notes_on_the_results": {"notes": ["In 10²¹ V/m², Vzz comes out as +1.64 (asymmetry 0.30) at Pt1, +2.46 (asymmetry 0.10) at Pt2, −1.43 (asymmetry 0.32) at Pt3 and +1.47 (asymmetry 0.93) at Pt4. That isn't given as a value, since it's what is left of large parts that cancel, on which our codes have disagreed.", "Where the asymmetry is near 1, Vzz's sign and axis say little."]}, "run_times": {"this_property": ["Our DFT code, r²SCAN single point with electric field gradients (24 atoms, 120 k-points): 47 s on 16 vCPUs (AMD EPYC)."]}}